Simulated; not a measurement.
{"formula": "MnCrO3", "space_group": "P-1", "property": "band gap", "method": {"name": "HSE06, without phonons or spin–orbit coupling", "program": "dft", "known_error": "In our tests on 44 magnetic insulators of 3d metals, HSE06 missed the measured gap, mostly an edge of absorption, by 0.7 eV on average, and was usually too wide."}, "notes": ["HSE06's band edges were sought on its k-mesh, at points where the ground state's bands lie at or near their edges, and where its own levels pointed to a narrower gap. So a place that symmetry doesn't fix is usually taken from those bands, and is only rough.", "Excitations within a partly filled d shell can absorb light far below this gap.", "Coordinates of k are in the reciprocal axes of the conventional cell.", "The remaining notes are on the crystal's structure and ground state.", "r²SCAN+U can choose the wrong magnetic order, or give one to a crystal that really has none.", "With a U, an order of the d orbitals can distort a crystal far more than it really does."], "caution": "The crystal's structure or ground state is in some doubt; see the notes after the results.", "structure": {"cell": {"a": 4.888, "b": 5.025, "c": 5.281, "alpha": 63.41, "beta": 89.2, "gamma": 62.83}, "sites": [["Mn", "2i", 0.1437, 0.2141, 0.4435], ["Cr", "2i", 0.3473, 0.8063, 0.037], ["O", "2i", 0.0512, 0.0017, 0.2532], ["O", "2i", 0.2695, 0.282, 0.7515], ["O", "2i", 0.4193, 0.3362, 0.2302]], "relaxed_in": "r²SCAN+U (U = 1.7 eV on Mn and 1 eV on Cr)", "starting_structure": "a calculated one from the Open Quantum Materials Database"}, "values": {"band_gap_eV": 2.72, "gap_type": "indirect", "valence_top_at": "zone-boundary point k = (0, 0.5, 0.5)", "conduction_bottom_at": "zone-boundary point k = (0, 0.5, 0)", "least_direct_gap_eV": 2.89, "least_direct_gap_at": "near k = (0.04, 0.31, 0.17)", "sizes_of_the_largest_moments_within_atomic_spheres_μB": {"Mn": 3.29, "Cr": 2.41}}, "ground_state": {"method": "r²SCAN+U", "program": "dft", "energy_above_hull_meV_per_atom": 41, "band_gap_eV": 1.28, "magnetic_order": "antiferromagnetic", "kind_of_order_is_decided_in_this_method": false}, "notes_on_the_results": {"notes": ["The remaining notes are on the crystal's structure and ground state.", "The crystal's relaxation began in space group R-3 with 10 atoms in the primitive cell, and didn't keep that symmetry.", "The magnetic order is undecided, since the states that were compared may fill their orbitals differently.", "Against the structure on which the magnetic orders were first compared, the lowest one's relaxation strains the crystal by up to 6.0% and shifts atoms by up to 0.13 Å."]}, "run_times": {"this_property": ["HSE06 single point with band energies (10 atoms, 80 k-points, bands at 7 k-points, spin-polarised): 44 s on 16 vCPUs (AMD EPYC)."]}}